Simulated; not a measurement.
{"formula": "Pb9TiO11", "space_group": "P4", "property": "second-order optical susceptibility", "method": {"name": "r²SCAN perturbation theory to third order, for the electrons at low frequency with the ions held, on the structure from r²SCAN+rVV10", "program": "The DFT code, with our own scripts for the figures over directions", "known_error": "In our tests on 17 crystals with gaps over 1.5 eV in r²SCAN, a main entry was typically 15% from the one measured with infrared light and at worst 3 times it, in NaNO₂, and small entries were far rougher."}, "notes": ["The response has local fields but no excitons, and keeps r²SCAN's own gap, which is about 2.3 eV on its k-mesh, though a mesh can miss the band edges.", "d is half of χ⁽²⁾, in Voigt's notation with x, y and z along a, b and c. Symmetry, and Kleinman's at low frequency, gives the entries that aren't listed, and all change sign in the inverted crystal.", "A powder's d is Kurtz and Perry's root mean square over orientations, which ignores phase matching. The largest d is a size, without its sign.", "Where a cation has a lone pair, as Pb, Bi and Sn can, r²SCAN can greatly overstate the polar distortion, as it did in PbTiO₃ and Sn₂P₂S₆.", "The tests that give the known error had no compound of Pb.", "The values leave out spin–orbit coupling.", "The remaining notes are on the crystal's structure and ground state.", "The gap in r²SCAN+rVV10 is typically 20 to 30% too narrow, by our tests.", "With spin–orbit coupling a gap in r²SCAN+rVV10 is usually too narrow, so it needn't be nearer the real one than the gap without."], "values": {"powder_d_pm_per_V": 2.32, "largest_d_with_pump_and_harmonic_polarised_alike_pm_per_V": 2.93, "light_polarised_for_that_d": "at θ = 31° from z, at any φ", "d_pm_per_V": {"d33": 2.8, "d31": 1.71}, "refractive_indices_for_light_polarised": {"across c": 2.552, "along c": 2.338}, "miller_ratio_pm_per_V": 0.017}, "structure": {"cell": {"a": 8.959, "c": 4.741}, "sites": [["Pb", "1a", 0, 0, 0], ["Pb", "4d", 0.1017, 0.3027, 0.5137], ["Pb", "4d", 0.1969, 0.6032, 0.0178], ["Ti", "1b", 0.5, 0.5, 0.7783], ["O", "1b", 0.5, 0.5, 0.1445], ["O", "2c", 0, 0.5, 0.7655], ["O", "4d", 0.1035, 0.8015, 0.756], ["O", "4d", 0.3024, 0.4041, 0.7497]], "relaxed_in": "r²SCAN+rVV10", "starting_structure": "a calculated one from the Alexandria database"}, "ground_state": {"method": "r²SCAN+rVV10", "program": "dft", "energy_above_hull_meV_per_atom": 64, "magnetic_order": "none"}, "notes_on_the_results": {"notes": ["Miller's ratio is the powder's d over the cube of the mean linear susceptibility. The run bounds its own numerical error at 0.01 pm/V in an entry of d."]}, "run_times": {"this_property": ["r²SCAN DFPT Raman tensors and χ⁽²⁾ with their ground state (21 atoms, 45 k-points, further k-points of its own for the field's response): 1.9 min on 16 vCPUs (AMD EPYC)."]}}